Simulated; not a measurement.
{"formula": "Y6MgPd2", "space_group": "Immm", "property": "magnetic ordering temperature, exchange couplings and magnons", "method": {"name": "r²SCAN linear response, with a classical Monte Carlo", "program": "The DFT code and UppASD 6.0.2"}, "notes": ["The spins are turned slightly, with all the electrons free to relax, and the energy is mapped on E = −Σ J e·e over pairs of unit vectors, so a positive J favours parallel spins.", "The Curie–Weiss temperature is much rougher than an ordering temperature, and can have the wrong sign where couplings compete.", "A coupling's neighbours are the number of such pairs that an atom of its first site has, on average.", "An element's sites are numbered as they come in the structure."], "caution": "Some of these results are doubtful; see the notes after them.", "structure": {"cell": {"a": 9.504, "b": 9.839, "c": 10.506}, "sites": [["Y", "8l", 0, 0.1974, 0.2349], ["Y", "8m", 0.3019, 0, 0.3243], ["Y", "8n", 0.2917, 0.1827, 0], ["Mg", "2a", 0, 0, 0], ["Mg", "2c", 0.5, 0.5, 0], ["Pd", "4g", 0, 0.3414, 0], ["Pd", "4j", 0.5, 0, 0.1316]], "relaxed_in": "r²SCAN", "starting_structure": "a calculated one from the Alexandria database"}, "values": {"curie_temperature_K": 3.4, "mean_field_temperature_K": 4.2, "curie_weiss_temperature_K": 4.1, "model_keeps_the_order": true, "magnon_bandwidth_meV": 41, "mean_spins_with_what_they_induce_μB": {"Y1": 0.07, "Y3": 0.1}, "chief_couplings": [{"pair": "Y3–Y3", "distance_Å": 3.6, "neighbours": 1, "J_meV": -0.02}, {"pair": "Y3–Y3", "distance_Å": 3.96, "neighbours": 1, "J_meV": 0.15}, {"pair": "Y3–Y3", "distance_Å": 5.35, "neighbours": 1, "J_meV": 0.18}, {"pair": "Y3–Y3", "distance_Å": 5.48, "neighbours": 2, "J_meV": -0.11}, {"pair": "Y1–Y3", "distance_Å": 3.61, "neighbours": 2, "J_meV": 0.13}, {"pair": "Y1–Y3", "distance_Å": 3.71, "neighbours": 2, "J_meV": 0.0}, {"pair": "Y1–Y3", "distance_Å": 5.27, "neighbours": 2, "J_meV": -0.06}, {"pair": "Y1–Y3", "distance_Å": 5.87, "neighbours": 2, "J_meV": 0.07}, {"pair": "Y1–Y1", "distance_Å": 3.89, "neighbours": 1, "J_meV": 0.05}]}, "ground_state": {"method": "r²SCAN", "program": "dft", "energy_above_hull_meV_per_atom": 12, "magnetic_order": "ferromagnetic", "kind_of_order_is_decided_in_this_method": false}, "notes_on_the_results": {"notes": ["No d or f shell in it has a moment of over 0.25 μB, so the model takes the atoms with the largest moments for its spins. Such moments needn't act as rigid spins, so its temperatures may be far off.", "In this calculation it is a metal.", "All of one atom's couplings add up to: Y1 +0.73, Y3 +1.29 meV. The model fades them out between 12 and 24 Å, and each sum is of the faded ones, though the chief couplings are given whole. Couplings that aren't listed change these sums markedly.", "In the model this order is stable against every small turn, so no spiral, canting or other order lies lower.", "Moments this small change their size as they turn, which the model leaves out, so the temperatures may be wrong by a factor of two or more. Couplings that oppose this order cancel 33% of those that favour it. The Monte Carlo's figure is sensitive to errors in that share.", "The magnons are from linear spin-wave theory without anisotropy, and the stiffness D of ħω = Dq² is 161 meV Å², the geometric mean of three principal values that run from 52 to 430. That is an exchange stiffness A of 0.09 pJ/m. But the long waves depend too much on distant couplings for that to be given as a value. The higher magnons would be broadened by the electrons' spin flips. The model holds these small moments at a fixed size, so its magnons may be far off.", "The response is on a k-mesh of 192 points, with a smearing of 0.1 eV.", "A metal's distant couplings converge slowly. In our test on 142 metals of up to 16 atoms, by the force theorem, a k-mesh 1.5 times as fine, with the couplings faded out by 36 Å, changed the mean-field temperature by a median 1%. It changed those stiffnesses and magnon speeds that we would give as values by a median 3%, and one in ten by over 14%, and it reversed the order's stability against small turns in 9 of the metals.", "The remaining notes are on the crystal's structure and ground state.", "DFT often gives a metal weak moments that the real one lacks, so this one's may not be real."]}, "run_times": {"this_property": ["r²SCAN single point (18 atoms, 32 k-points, spin-polarised, light settings): 32 s on 4 vCPUs (Intel Xeon).", "r²SCAN single point with exchange couplings (18 atoms, 192 k-points, spin-polarised): 14 min on 60 vCPUs (Intel Xeon).", "UppASD, classical Heisenberg Monte Carlo temperature scan with the model's ground state and spin waves (8 spins and 3,790 couplings per cell, supercells of some thousands of spins): 5.1 min on 2 vCPUs (Intel Xeon).", "Together these used 15 vCPU-hours."]}}